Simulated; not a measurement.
{"formula": "Ti2Co3Ga", "space_group": "P-3m1", "property": "magnetocrystalline anisotropy and orbital moments", "method": {"name": "r²SCAN with spin–orbit coupling, in the projected form, by second variation, summed by tetrahedra", "program": "dft", "known_error": "On 20 ferromagnetic metals in our tests, given their measured structures and orders, it had the measured easy direction for 16 and the anisotropy constant within a factor of two for 10, but another order can reverse its sign. r²SCAN has no unique form for spins that can tilt. On 60 random magnets with small cells, in the DFT code but with smearing, older PAW data and coarser k-meshes, the spin–orbit part in its multicollinear form, which we trust less, differed from the projected form's by a median of 21%, and had the other sign for 6. In the projected form, second variation came within 10% of self-consistent runs for 56 of the 58 of those that had both."}, "notes": ["The anisotropy field is 2K/M, the magnetic hardness is √(K/μ₀M²), and the bound on the energy product is for a coercivity as large as that field.", "The anisotropy is for 0 K, and includes the dipolar energy. We haven't tested the orbital moments against measurements.", "An element's sites are numbered as they come in the structure.", "The remaining notes are on the crystal's structure and ground state.", "r²SCAN puts the magnetic metals Cr, Fe and Co too low in energy beside many of their compounds, so one that has been made can seem unstable, most of all where that element is among its competing phases.", "r²SCAN can give a metal moments that are too large, or that the real one lacks, and can choose the wrong order."], "structure": {"cell": {"a": 4.135, "c": 10.197}, "sites": [["Ti", "1a", 0, 0, 0], ["Ti", "1b", 0, 0, 0.5], ["Ti", "2d", "1/3", "2/3", 0.1771], ["Co", "2c", 0, 0, 0.248], ["Co", "2d", "1/3", "2/3", 0.4185], ["Co", "2d", "1/3", "2/3", 0.9188], ["Ga", "2d", "1/3", "2/3", 0.6641]], "relaxed_in": "r²SCAN", "starting_structure": "a calculated one from the Alexandria database"}, "values": {"anisotropy_constant_MJ_per_m3": 0.044, "anisotropy_energy_meV_per_magnetic_atom": 0.007, "easy_axis": "c", "direction_is_clear_of_the_k_point_error": true, "anisotropy_field_T": 0.36, "magnetic_hardness_parameter": 0.77, "bound_on_the_energy_product_kJ_per_m3": 19, "spin_magnetisation_T": 0.31, "orbital_moments_μB": {"spins along c": {"Ti1": -0.016, "Ti2": -0.006, "Ti3": -0.008, "Co1": 0.026, "Co2": 0.023, "Co3": 0.038}, "spins along a": {"Ti1": -0.011, "Ti2": -0.008, "Ti3": -0.009, "Co1": 0.031, "Co2": 0.024, "Co3": 0.034}}}, "ground_state": {"method": "r²SCAN", "program": "dft", "energy_above_hull_meV_per_atom": 8, "magnetic_order": "ferromagnetic"}, "notes_on_the_results": {"notes": ["Spin–orbit coupling is added to the collinear state by second variation. In r²SCAN the spin moments within atomic spheres are Ti1 −0.37, Ti2 −0.32, Ti3 −0.31, Co1 1.07, Co2 0.97, Co3 1.25 μB. The magnetic atoms are taken to be those of Co1, Co2 and Co3.", "The easy axis is c. Spins at right angles to it, along a, cost 0.0070 meV per magnetic atom more, so K = 0.044 MJ/m³, to within about 0.004 from the k-points and how they are summed.", "In meV per magnetic atom, the energy along a less that along c is made of +0.0065 from spin–orbit coupling in second variation with smearing, +0.0001 from removing the smearing and +0.0004 from the dipolar fields between the atoms (without a sample's shape). Half the change in each element's spin–orbit energy is Ti +0.0003, Co +0.0087, Ga −0.0027. That splits what two elements cause together equally between them, and would add up to the first part if second order were exact.", "Orbital moments are means over a site's atoms, projected on orthogonalised (Löwdin) atomic orbitals, in second variation, and positive where parallel to the atom's spin.", "The dipolar part is summed over the spin density of the run without spin–orbit coupling. It leaves out each atom's field on itself, taking an atom to be all the points that lie nearest to it.", "In its projected form, r²SCAN sees the spin density only along the direction that is being tested, so a tilt of the spins away from that direction has no exchange field.", "The finest k-mesh has 1,944 points. The directions' energies are summed on it by tetrahedra, which have no smearing but converge more slowly with the k-mesh. The density, the spin and orbital moments and the elements' shares have a Gaussian smearing of 0.1 eV. The PAW data and the cutoff, of 561 eV, are the defaults of the DFT code."]}, "run_times": {"this_property": ["r²SCAN single point (12 atoms, 243 k-points, spin-polarised): 27 s on 4 vCPUs (Intel Xeon).", "NumPy and SciPy, dipolar sum over the spin density: 8 s on 4 vCPUs (Intel Xeon).", "r²SCAN single point with force-theorem magnetic anisotropy, continued from the converged state (12 atoms, 243 k-points, 1,944-point k-mesh for the non-self-consistent bands, spin-polarised): 4.4 min on 4 vCPUs (Intel Xeon).", "Together these used 20 vCPU-minutes."]}}